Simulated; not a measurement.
{"formula": "Sr2PbMnBr8", "space_group": "P2/m", "property": "band gap", "method": {"name": "HSE06, without phonons or spin–orbit coupling, but for the values that name the coupling", "program": "dft", "known_error": "In our tests on 44 magnetic insulators of 3d metals, HSE06 missed the measured gap, mostly an edge of absorption, by 0.7 eV on average, and was usually too wide."}, "notes": ["Whether the gap is direct is judged in the zone of the magnetic cell, which is twice as large as the crystal's primitive cell and folds its bands.", "Excitations within a partly filled d shell can absorb light far below this gap.", "That is with the moments along c, and is only an estimate, since a magnet's band edges may be other states in the two methods.", "The remaining notes are on the crystal's structure and ground state.", "r²SCAN+U+rVV10 can choose the wrong magnetic order, or give one to a crystal that really has none."], "values": {"band_gap_eV": 4.27, "gap_type": "indirect", "least_direct_gap_eV": 4.3, "band_gap_with_spin_orbit_eV": 3.69, "sizes_of_the_largest_moments_within_atomic_spheres_μB": {"Mn": 4.59}}, "structure": {"cell": {"a": 6.623, "b": 8.839, "c": 6.945, "beta": 89.85}, "sites": [["Sr", "2i", 0, 0.26, 0], ["Pb", "1g", 0.5, 0, 0.5], ["Mn", "1h", 0.5, 0.5, 0.5], ["Br", "2m", 0.252, 0, 0.8587], ["Br", "2n", 0.2692, 0.5, 0.8264], ["Br", "4o", 0.2654, 0.2749, 0.358]], "relaxed_in": "r²SCAN+U+rVV10 (U = 1.7 eV on Mn)", "starting_structure": "a calculated one from the Alexandria database"}, "ground_state": {"method": "r²SCAN+U+rVV10", "program": "dft", "energy_above_hull_meV_per_atom": 64, "band_gap_eV": 3.75, "band_gap_with_spin_orbit_eV": 3.17, "magnetic_order": "antiferromagnetic"}, "notes_on_the_results": {"notes": ["The gap with spin–orbit coupling is HSE06's, less the 0.58 eV that the coupling takes from the gap in r²SCAN+U+rVV10 on this structure."]}, "run_times": {"this_property": ["HSE06 single point with band energies (24 atoms, 8 k-points, bands at 4 k-points, spin-polarised): 74 s on 32 vCPUs (Intel Xeon)."]}}